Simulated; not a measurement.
{"material": "amorphous Ge₂₃Ga₁₇Se₆₀", "nominal_atomic_percent": {"Ga": 17.0, "Ge": 23.0, "Se": 60.0}, "how_its_cells_were_made": "A learned potential (a NEP) cooled 6 melts of about 100 atoms (starting temperature 1200 K) at 0.7 K/ps, under 0.3 GPa, and another, PET-MAD, annealed them. VASP, in r²SCAN+rVV10 without spin, then relaxed each glass's atoms and volume at 0 K. The melts were cooled under a load, which was chosen to bring six trial glasses near their measured densities. So fast a quench leaves more disorder than a real glass has, and the composition may really crystallise or unmix.", "cell": "Number 4 of 6. One cell's values scatter about the glass's.", "atoms_in_the_cell": {"Ga": 18, "Ge": 24, "Se": 62}, "structure": {"method": "A learned potential's quench, last relaxed in r²SCAN+rVV10 by our DFT code.", "cubic_cell_side_angstrom": 14.168, "positions_angstrom": {"Ga": [[10.72, 3.67, 2.21], [14.1, 4.35, 9.61], [12.9, 7.6, 8.06], [12.25, 9.45, 11.2], [7.77, 0.4, 7.32], [11.31, 1.44, 10.42], [12.34, 9.88, 4.87], [13.75, 9.24, 13.91], [4.33, 5.08, 6.21], [13.94, 0.57, 9.38], [13.14, 2.23, 13.72], [11.19, 5.17, 8.78], [13.94, 5.36, 1.28], [4.29, 13.31, 12.4], [5.69, 3.61, 8.43], [1.03, 9.03, 2.56], [14.06, 2.41, 3.43], [7.42, 1.32, 11.06]], "Ge": [[1.64, 3.1, 6.63], [5.83, 7.75, 12.1], [3.29, 3.47, 3.12], [7.21, 8.52, 1.42], [9.63, 0.15, 14.1], [9.65, 13.66, 4.14], [3.48, 1.03, 4.19], [13.42, 11.21, 8.26], [11.98, 11.78, 1.87], [7.46, 4.88, 4.7], [8.34, 7.56, 11.77], [3.22, 5.93, 9.77], [1.06, 12.06, 11.85], [10.92, 6.38, 13.56], [6.85, 11.13, 13.48], [6.72, 12.17, 9.72], [6.15, 4.47, 11.98], [1.86, 8.78, 5.98], [7.31, 1.89, 4.0], [4.12, 10.11, 4.36], [6.9, 11.81, 5.47], [2.5, 1.24, 0.66], [9.18, 7.37, 6.57], [6.4, 9.95, 7.03]], "Se": [[13.23, 5.26, 7.43], [1.34, 2.41, 9.1], [4.96, 5.92, 13.38], [10.79, 2.52, 0.02], [11.81, 3.86, 10.67], [1.02, 12.65, 9.14], [7.9, 5.36, 10.71], [13.15, 0.63, 11.79], [1.01, 4.59, 3.34], [11.85, 2.87, 4.12], [0.09, 4.25, 13.4], [6.0, 13.22, 14.04], [11.91, 13.69, 3.33], [4.32, 3.78, 10.45], [2.6, 0.85, 12.51], [9.44, 5.12, 7.27], [7.76, 2.37, 8.85], [3.43, 13.87, 2.12], [8.63, 12.69, 8.48], [3.36, 8.73, 2.63], [0.46, 9.52, 11.68], [11.4, 9.0, 13.45], [8.5, 10.57, 0.83], [5.01, 10.92, 8.68], [5.86, 13.85, 6.1], [4.21, 2.64, 6.71], [5.49, 14.13, 10.34], [1.06, 1.02, 5.05], [0.14, 1.02, 1.35], [11.08, 9.83, 2.84], [0.18, 11.06, 1.35], [14.0, 8.19, 4.45], [4.72, 5.35, 3.84], [8.4, 7.2, 4.36], [11.19, 8.76, 6.74], [5.01, 8.47, 5.86], [11.64, 5.96, 1.85], [12.92, 11.93, 6.06], [3.53, 3.36, 0.77], [11.71, 7.28, 10.1], [1.13, 6.02, 10.82], [9.51, 0.2, 11.46], [0.58, 9.15, 8.23], [6.15, 5.73, 7.53], [7.88, 10.9, 11.36], [5.84, 11.37, 3.39], [8.03, 8.7, 8.22], [2.28, 11.17, 5.36], [11.59, 11.22, 9.77], [6.73, 2.46, 13.02], [7.99, 14.12, 2.59], [2.46, 5.9, 7.51], [11.9, 0.75, 8.22], [3.34, 11.25, 11.8], [0.92, 7.45, 0.66], [4.37, 7.96, 10.18], [9.32, 1.38, 5.65], [8.3, 3.79, 2.49], [8.49, 6.69, 14.15], [9.25, 11.64, 5.24], [11.51, 12.57, 13.89], [5.28, 9.33, 13.91]]}}, "density": {"method": "The volume that VASP's r²SCAN+rVV10 gave after the learned potential's quench.", "known_error": "It was about 4% under the measured density in 32 chalcogenide glasses and films.", "g_per_cm3": 4.61}, "thermal_conductivity": {"method": "Calculated by the harmonic theory of Allen and Feldman, in r²SCAN+rVV10 without spin, by our plane-wave PAW DFT code. That relaxed the cell's atoms again at its volume, to 0.003 eV/Å, and found its force constants by perturbation theory, at 420 eV and Γ. They were interpolated to 4×4×4 wavevectors, with the long-ranged forces of the Born charges. A mode's diffusivity sums its couplings to the others by the heat flux, and we gave that sum's delta function a Gaussian's standard deviation of 0.43 meV, which is four spacings of the lower half of the modes. The modes have Bose–Einstein statistics, and the structure is frozen at every temperature. Anharmonicity, the long free paths of sound waves, any electrons' heat and a film's interfaces are left out.", "known_error": "It usually reads low, and it failed its check on changes. For about 35 chalcogenide glasses and films at room temperature, it gave a median of about 0.75 of the measured value, and 0.6 to 1.15 for eight in ten. Most bulk selenides read about 0.7, as did Ge₂Sb₂Te₅, the best-measured film, while one laboratory's films and two Te-rich glasses mostly read high. It followed the changes among bulk Ge–Ga–Se glasses, but among like tellurides it did worse than assuming none. Other temperatures are unchecked, and many such glasses soften or crystallise below 600 K.", "at_300_k_w_per_m_k": 0.197, "along_x_y_and_z_at_300_k_w_per_m_k": [0.189, 0.2, 0.203], "by_temperature_w_per_m_k": {"100 K": 0.17, "150 K": 0.185, "200 K": 0.192, "250 K": 0.195, "300 K": 0.197, "400 K": 0.2, "500 K": 0.201, "600 K": 0.201}}, "dielectric_response": {"method": "Perturbation theory in r²SCAN+rVV10 by our DFT code, on one shifted k-point, with the ions' part from the harmonic modes at Γ. One soft mode can dominate that part in a cell.", "known_error": "These weren't checked against measurements, and defect levels in a quenched cell's gap can inflate them. In 99 chalcogenide cells the electronic constant was a median 6% above that of a method in VASP, and the static one 9%.", "electronic_dielectric_constant": 7.26, "static_dielectric_constant": 11.8, "mean_born_charges_e": {"Ga": 2.5, "Ge": 2.29, "Se": -1.61}}, "run_times": ["r²SCAN+rVV10 relaxation, perturbation theory with a field and Allen–Feldman sums in our DFT code (104 atoms): 3,583 s on 16 vCPUs (AMD EPYC)."]}